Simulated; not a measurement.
{"formula": "C11H13N3O3", "space_group": "P2_1", "property": "orbital make-up of the electronic states", "method": {"name": "r²SCAN+rVV10, with Löwdin's projections of the states", "program": "our DFT code", "known_error": "In our tests on 61 crystals, our DFT code and VASP agreed within 0.05 eV on a centre and 1 point on a share nine times in ten, but another choice of orbitals often changes a share by 10 to 60% of itself, and typically moves a centre by 0.1 eV, or by 0.3 for an early metal's d and 0.7 for a metal's p."}, "notes": ["Our DFT code projects the states on free atoms' orbitals, made orthogonal by Löwdin's method, and our own script averages over energy, so counts and shares are approximate.", "A shell's centre is the mean energy of the middle 80% of its filled states, over all its element's atoms, and its marks are the means around their 10% and 90% points. Its count includes its share of the bonds, so a formally empty shell has one too.", "What a shell has below the lowest energy that is counted, as in the 2s bands of N, O and F, is left out, so its count can be short.", "Energies are from the valence-band top, and states are counted down to −12 eV. A shell may have gaps between its marks, so its centre is a mean and needn't be a level. Weight in a distant band can pull a mark far out, and the centre too.", "The shares of the highest filled and the lowest empty state are means over any states that are degenerate with them. Those within 0.3 eV can differ, since a flatter band nearby can outweigh that state.", "The rest of the states lies in shells that aren't named, such as most elements' outer s, or in no orbital, as between the atoms.", "The remaining notes are on the crystal's structure and ground state.", "In a crystal of molecules, the gap in r²SCAN+rVV10 was typically 35 to 45% narrower than by G₀W₀ in our tests."], "structure": {"cell": {"a": 3.845, "b": 13.764, "c": 10.235, "beta": 93.92}, "sites": [["C", "2a", 0.0122, 0, 0.3929], ["C", "2a", 0.0806, 0.0818, 0.3201], ["C", "2a", 0.1407, 0.334, 0.0987], ["C", "2a", 0.1623, 0.4267, 0.1515], ["C", "2a", 0.2138, 0.8996, 0.2375], ["C", "2a", 0.2225, 0.0716, 0.1987], ["C", "2a", 0.2928, 0.2562, 0.1697], ["C", "2a", 0.2919, 0.1563, 0.116], ["C", "2a", 0.2932, 0.9767, 0.1585], ["C", "2a", 0.4511, 0.2769, 0.2934], ["C", "2a", 0.4611, 0.3718, 0.3381], ["H", "2a", -0.011, 0.2935, 0.5811], ["H", "2a", 0.0064, 0.3221, 0.004], ["H", "2a", 0.0262, 0.1522, 0.3606], ["H", "2a", 0.0478, 0.4886, 0.0984], ["H", "2a", 0.0969, 0.5075, 0.5124], ["H", "2a", 0.1861, 0.1926, 0.5994], ["H", "2a", 0.2658, 0.8257, 0.2077], ["H", "2a", 0.2949, 0.6676, 0.3558], ["H", "2a", 0.4185, 0.5647, 0.2994], ["H", "2a", 0.4129, 0.9637, 0.0674], ["H", "2a", 0.4127, 0.8887, 0.5665], ["H", "2a", 0.4307, 0.7209, 0.6443], ["H", "2a", 0.4699, 0.1795, 0.8326], ["O", "2a", 0.0201, 0.7238, 0.4441], ["O", "2a", 0.4273, 0.211, 0.9193], ["O", "2a", 0.4785, 0.6356, 0.3064], ["N", "2a", 0.0742, 0.9097, 0.3532], ["N", "2a", 0.3231, 0.4462, 0.2688], ["N", "2a", 0.354, 0.1347, 0.9965]], "relaxed_in": "r²SCAN+rVV10", "starting_structure": "a measured one from the Crystallography Open Database"}, "values": {"filled_shells": {"C 2p": {"electrons_per_atom": 2.8, "centre_eV": -4.86, "lower_mark_eV": -9.9, "upper_mark_eV": -1.0}, "H 1s": {"electrons_per_atom": 0.6, "centre_eV": -6.02, "lower_mark_eV": -9.6, "upper_mark_eV": -3.0}, "O 2p": {"electrons_per_atom": 4.9, "centre_eV": -3.96, "lower_mark_eV": -7.7, "upper_mark_eV": -0.9}, "N 2p": {"electrons_per_atom": 3.4, "centre_eV": -3.73, "lower_mark_eV": -9.0, "upper_mark_eV": -0.6}}, "shares_within_0.3_eV_of_the_valence_band_top_percent": {"C 2p": 42, "O 2p": 31, "N 2p": 25, "the rest": 1}, "shares_within_0.3_eV_of_the_conduction_band_bottom_percent": {"C 2p": 49, "N 2p": 40, "O 2p": 7, "the rest": 4}, "shares_of_the_highest_filled_state_percent": {"C 2p": 43, "O 2p": 30, "N 2p": 26, "the rest": 1}, "shares_of_the_lowest_empty_state_percent": {"C 2p": 47, "N 2p": 41, "O 2p": 7, "the rest": 4}}, "ground_state": {"method": "r²SCAN+rVV10", "program": "our DFT code", "energy_above_hull_meV_per_atom": 243, "magnetic_order": "none"}, "notes_on_the_results": {"notes": ["The remaining notes are on the crystal's structure and ground state.", "Its volume ends 6% smaller than in the measured structure from which it began. The calculation leaves out thermal and zero-point expansion."]}, "run_times": {"this_property": ["Our DFT code, r²SCAN+rVV10 single point with density of states (60 atoms, 63 k-points, 360-point k-mesh for the density of states): 3.3 min on 16 vCPUs (AMD EPYC)."]}}